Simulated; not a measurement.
{"series": "C on Al's site in AlN, at each charge, as a scatterer of heat", "what_changes": "the charge", "about": "These values are gathered from the members' own records, and the series may have further members that aren't given here. A pair of members is compared in the methods that have both. The methods disagree on it if two put it in opposite orders, each by more than any stated margin, and it's otherwise too close to tell if one is within that margin. Signs are counted likewise. A percentage is null where the mean size is within the margin. Agreement between methods doesn't show that they're right.", "quantities": [{"quantity": "the thermal resistivity that 1e20 defects per cm³ add at 300 K, in m K/kW", "methods_and_checks": ["Each value is from VASP's force constants in that method, our T-matrix for one defect, and phono3py's Boltzmann equation, with our own sum over the three lowest branches. HSE06 and PBEsol take part of their force constants from r²SCAN, so the three aren't independent. Scattering by free carriers is left out, and for dopants that give them the measured added resistivity is typically four times r²SCAN's. For other impurities r²SCAN's is typically off by a factor of 1.6, either way. Both missed our pass mark of 1.5. Defects nearly always lower the conductivity, so the tally of signs says little here."], "members": [{"member": "a charge of +1", "r²SCAN": 1.22, "HSE06": 1.27, "PBEsol": 1.46}, {"member": "a charge of 0", "note": "In r²SCAN the guest has moved 0.6 Å off the site of the Al that it replaces, so it isn't a plain substitution.", "r²SCAN": 2.28, "HSE06": 2.29, "PBEsol": 2.6}, {"member": "a charge of −1", "note": "In r²SCAN the guest has moved 1.0 Å off the site of the Al that it replaces, so it isn't a plain substitution.", "r²SCAN": 2.74, "HSE06": 2.85, "PBEsol": 3.09}], "agreement": {"all methods": {"on_each_member's_sign": {"agree": 3, "disagree": 0}, "on_each_pair's_order": {"agree": 3, "disagree": 0}}, "HSE06 against r²SCAN": {"on_each_member's_sign": {"agree": 3, "disagree": 0}, "on_each_pair's_order": {"agree": 3, "disagree": 0}, "mean_difference": 0.0567, "mean_absolute_difference_as_percent_of_the_mean_size": 2.7, "mean_absolute_difference_in_changes_between_members_as_percent_of_their_mean_size": 6.6}, "PBEsol against r²SCAN": {"on_each_member's_sign": {"agree": 3, "disagree": 0}, "on_each_pair's_order": {"agree": 3, "disagree": 0}, "mean_difference": 0.303, "mean_absolute_difference_as_percent_of_the_mean_size": 14.6, "mean_absolute_difference_in_changes_between_members_as_percent_of_their_mean_size": 7.2}}}, {"quantity": "the fall in the conductivity, as a mean over directions, at 300 K with 1e20 defects per cm³, in per cent", "methods_and_checks": ["Each value is from VASP's force constants in that method, our T-matrix for one defect, and phono3py's Boltzmann equation, with our own sum over the three lowest branches. HSE06 and PBEsol take part of their force constants from r²SCAN, so the three aren't independent. Scattering by free carriers is left out, and for dopants that give them the measured added resistivity is typically four times r²SCAN's. For other impurities r²SCAN's is typically off by a factor of 1.6, either way. Both missed our pass mark of 1.5. Defects nearly always lower the conductivity, so the tally of signs says little here."], "members": [{"member": "a charge of +1", "r²SCAN": 29.3, "HSE06": 29.8, "PBEsol": 31.0}, {"member": "a charge of 0", "note": "In r²SCAN the guest has moved 0.6 Å off the site of the Al that it replaces, so it isn't a plain substitution.", "r²SCAN": 43.6, "HSE06": 43.4, "PBEsol": 44.5}, {"member": "a charge of −1", "note": "In r²SCAN the guest has moved 1.0 Å off the site of the Al that it replaces, so it isn't a plain substitution.", "r²SCAN": 48.2, "HSE06": 48.8, "PBEsol": 48.8}], "agreement": {"margin": 1.0, "all methods": {"on_each_member's_sign": {"agree": 3, "disagree": 0}, "on_each_pair's_order": {"agree": 3, "disagree": 0}}, "HSE06 against r²SCAN": {"on_each_member's_sign": {"agree": 3, "disagree": 0}, "on_each_pair's_order": {"agree": 3, "disagree": 0}, "mean_difference": 0.3, "mean_absolute_difference_as_percent_of_the_mean_size": 1.1, "mean_absolute_difference_in_changes_between_members_as_percent_of_their_mean_size": 4.2}, "PBEsol against r²SCAN": {"on_each_member's_sign": {"agree": 3, "disagree": 0}, "on_each_pair's_order": {"agree": 3, "disagree": 0}, "mean_difference": 1.07, "mean_absolute_difference_as_percent_of_the_mean_size": 2.6, "mean_absolute_difference_in_changes_between_members_as_percent_of_their_mean_size": 5.8}}}, {"quantity": "the guest's mean stiffness against being moved alone, as a change in per cent from that of the atom that it replaces", "methods_and_checks": ["Each value is from VASP's force constants in that method, our T-matrix for one defect, and phono3py's Boltzmann equation, with our own sum over the three lowest branches. HSE06 and PBEsol take part of their force constants from r²SCAN, so the three aren't independent. Scattering by free carriers is left out, and for dopants that give them the measured added resistivity is typically four times r²SCAN's. For other impurities r²SCAN's is typically off by a factor of 1.6, either way. Both missed our pass mark of 1.5."], "members": [{"member": "a charge of +1", "r²SCAN": -1.0, "HSE06": 14.0, "PBEsol": 7.0}, {"member": "a charge of 0", "note": "In r²SCAN the guest has moved 0.6 Å off the site of the Al that it replaces, so it isn't a plain substitution.", "r²SCAN": -3.0, "HSE06": 10.0, "PBEsol": 12.0}, {"member": "a charge of −1", "note": "In r²SCAN the guest has moved 1.0 Å off the site of the Al that it replaces, so it isn't a plain substitution.", "r²SCAN": -14.0, "HSE06": -2.0, "PBEsol": -6.0}], "agreement": {"margin": 2.0, "all methods": {"on_each_member's_sign": {"agree": 0, "disagree": 1, "too_close_to_tell": 2}, "on_each_pair's_order": {"agree": 2, "disagree": 1}}, "HSE06 against r²SCAN": {"on_each_member's_sign": {"agree": 0, "disagree": 1, "too_close_to_tell": 2}, "on_each_pair's_order": {"agree": 2, "disagree": 0, "too_close_to_tell": 1}, "mean_difference": 13.3, "mean_absolute_difference_as_percent_of_the_mean_size": 222.2, "mean_absolute_difference_in_changes_between_members_as_percent_of_their_mean_size": 23.1}, "PBEsol against r²SCAN": {"on_each_member's_sign": {"agree": 1, "disagree": 1, "too_close_to_tell": 1}, "on_each_pair's_order": {"agree": 2, "disagree": 0, "too_close_to_tell": 1}, "mean_difference": 10.3, "mean_absolute_difference_as_percent_of_the_mean_size": 172.2, "mean_absolute_difference_in_changes_between_members_as_percent_of_their_mean_size": 53.8}}}]}